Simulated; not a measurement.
{"series": "A free film of Hf0.5Zr0.5O2, 6 layers of cations thick, with 4 in each, at its crystal's own lattice, doped with 1 × (1 Ca for Hf and 1 O vacancy) in the cell", "what_changes": "the phase and its face", "about": "These values are gathered from the members' own records, and the series may have further members that aren't given here. A pair of members is compared in the methods that have both. The methods disagree on it if two put it in opposite orders, each by more than any stated margin, and it's otherwise too close to tell if one is within that margin. Signs are counted likewise. A percentage is null where the mean size is within the margin. Agreement between methods doesn't show that they're right.", "quantities": [{"quantity": "the segregation energy from the middle to the top layer, in eV for each atom of the first-named dopant", "methods_and_checks": ["Single points, in VASP unless another code is named, on r²SCAN+rVV10 structures that the learned potential PET-MAD searched, at 0 K with static nuclei. One-shot HSE06 is HSE06's energy and levels on r²SCAN+rVV10's orbitals, without self-consistency. Each member is in the lowest form that was found to keep its phase and its dopants' depth, and their sites in those needn't be alike. r²SCAN+rVV10's segregation energies, against 4 estimated from annealed surfaces (Y in ZrO2 and Al2O3, Ca in MgO and Mg in Al2O3): 143% off on average (our mark is 50%), and 3 are too large in size; 4 of 4 have the right sign. This missed our marks. Their trends across dopants, and the solution energies, are unchecked. A search with twice the effort, from another seed, found a lower form, by over 0.05 eV a cell, in 3 of 35 of the dopants' depths that keep their phase. The largest gain was 1.05 eV a cell, or 70% of their mean solution energy."], "members": [{"member": "monoclinic (P2₁/c), (-111)", "note": "Its record lists doubts. With the dopants in the second layer, the O vacancy has ended at or partly at the top face, so the values there include its own segregation.", "r²SCAN+rVV10": -2.195, "r²SCAN": -2.089, "PBEsol": -2.022, "LDA": -2.144, "one-shot HSE06": -2.056}, {"member": "monoclinic (P2₁/c), (001)", "note": "Its record lists doubts.", "r²SCAN+rVV10": -2.021, "r²SCAN": -1.94, "PBEsol": -1.991, "LDA": -2.226, "one-shot HSE06": -1.959}, {"member": "polar orthorhombic (Pca2₁), (001), with 2 × (OH⁻ added on the polarisation's positive face and H⁺ added on its negative one)", "note": "Its record lists doubts. With the dopants in the middle, the bonds of a face's layer change by 0.43 Å, though the film passes our mark, so the values that count from it include that rearrangement. Its top is the polarisation's negative face.", "r²SCAN+rVV10": -0.995, "r²SCAN": -0.857, "PBEsol": -0.859, "LDA": -1.026, "one-shot HSE06": -0.804}, {"member": "polar orthorhombic (Pca2₁), (100)", "note": "Its record lists doubts. With the dopants in the middle, a lower form only narrowly fails our mark for keeping the phase, so no value here counts from there. With the dopants in the second layer, the O vacancy has ended at or partly at the top face, so the values there include its own segregation. With the dopants in the middle, the bonds of a face's layer change by 0.31 Å, though the film passes our mark, so the values that count from it include that rearrangement."}, {"member": "tetragonal (P4₂/nmc), (101)", "note": "Its record lists doubts. With the dopants in the middle, the bonds of a face's layer change by 0.37 Å, though the film passes our mark, so the values that count from it include that rearrangement.", "r²SCAN+rVV10": -1.468, "r²SCAN": -1.39, "PBEsol": -1.347, "LDA": -1.433, "one-shot HSE06": -1.431}], "agreement": {"margin": 0.03, "all methods": {"on_each_member's_sign": {"agree": 4, "disagree": 0}, "on_each_pair's_order": {"agree": 5, "disagree": 1}}, "r²SCAN against r²SCAN+rVV10": {"on_each_member's_sign": {"agree": 4, "disagree": 0}, "on_each_pair's_order": {"agree": 6, "disagree": 0}, "mean_difference": 0.101, "mean_absolute_difference_as_percent_of_the_mean_size": 6.0, "mean_absolute_difference_in_changes_between_members_as_percent_of_their_mean_size": 4.9}, "PBEsol against r²SCAN+rVV10": {"on_each_member's_sign": {"agree": 4, "disagree": 0}, "on_each_pair's_order": {"agree": 6, "disagree": 0}, "mean_difference": 0.115, "mean_absolute_difference_as_percent_of_the_mean_size": 6.9, "mean_absolute_difference_in_changes_between_members_as_percent_of_their_mean_size": 10.7}, "LDA against r²SCAN+rVV10": {"on_each_member's_sign": {"agree": 4, "disagree": 0}, "on_each_pair's_order": {"agree": 5, "disagree": 1}, "mean_difference": -0.0375, "mean_absolute_difference_as_percent_of_the_mean_size": 4.8, "mean_absolute_difference_in_changes_between_members_as_percent_of_their_mean_size": 20.1}, "one-shot HSE06 against r²SCAN+rVV10": {"on_each_member's_sign": {"agree": 4, "disagree": 0}, "on_each_pair's_order": {"agree": 6, "disagree": 0}, "mean_difference": 0.107, "mean_absolute_difference_as_percent_of_the_mean_size": 6.4, "mean_absolute_difference_in_changes_between_members_as_percent_of_their_mean_size": 13.0}}}, {"quantity": "the segregation energy from the middle to the second layer, in eV for each atom of the first-named dopant", "methods_and_checks": ["Single points, in VASP unless another code is named, on r²SCAN+rVV10 structures that the learned potential PET-MAD searched, at 0 K with static nuclei. One-shot HSE06 is HSE06's energy and levels on r²SCAN+rVV10's orbitals, without self-consistency. Each member is in the lowest form that was found to keep its phase and its dopants' depth, and their sites in those needn't be alike. r²SCAN+rVV10's segregation energies, against 4 estimated from annealed surfaces (Y in ZrO2 and Al2O3, Ca in MgO and Mg in Al2O3): 143% off on average (our mark is 50%), and 3 are too large in size; 4 of 4 have the right sign. This missed our marks. Their trends across dopants, and the solution energies, are unchecked. A search with twice the effort, from another seed, found a lower form, by over 0.05 eV a cell, in 3 of 35 of the dopants' depths that keep their phase. The largest gain was 1.05 eV a cell, or 70% of their mean solution energy."], "members": [{"member": "monoclinic (P2₁/c), (-111)", "note": "Its record lists doubts. With the dopants in the second layer, the O vacancy has ended at or partly at the top face, so the values there include its own segregation.", "r²SCAN+rVV10": -1.001, "r²SCAN": -0.913, "PBEsol": -0.901, "LDA": -1.074, "one-shot HSE06": -0.897}, {"member": "monoclinic (P2₁/c), (001)", "note": "Its record lists doubts.", "r²SCAN+rVV10": -0.731, "r²SCAN": -0.83, "PBEsol": -0.908, "LDA": -0.793, "one-shot HSE06": -1.048}, {"member": "polar orthorhombic (Pca2₁), (100)", "note": "Its record lists doubts. With the dopants in the middle, a lower form only narrowly fails our mark for keeping the phase, so no value here counts from there. With the dopants in the second layer, the O vacancy has ended at or partly at the top face, so the values there include its own segregation. With the dopants in the middle, the bonds of a face's layer change by 0.31 Å, though the film passes our mark, so the values that count from it include that rearrangement."}, {"member": "tetragonal (P4₂/nmc), (101)", "note": "Its record lists doubts. With the dopants in the middle, the bonds of a face's layer change by 0.37 Å, though the film passes our mark, so the values that count from it include that rearrangement.", "r²SCAN+rVV10": -0.859, "r²SCAN": -0.843, "PBEsol": -0.823, "LDA": -0.878, "one-shot HSE06": -0.865}], "agreement": {"margin": 0.03, "all methods": {"on_each_member's_sign": {"agree": 3, "disagree": 0}, "on_each_pair's_order": {"agree": 1, "disagree": 2}}, "r²SCAN against r²SCAN+rVV10": {"on_each_member's_sign": {"agree": 3, "disagree": 0}, "on_each_pair's_order": {"agree": 2, "disagree": 0, "too_close_to_tell": 1}, "mean_difference": 0.00167, "mean_absolute_difference_as_percent_of_the_mean_size": 7.8, "mean_absolute_difference_in_changes_between_members_as_percent_of_their_mean_size": 69.3}, "PBEsol against r²SCAN+rVV10": {"on_each_member's_sign": {"agree": 3, "disagree": 0}, "on_each_pair's_order": {"agree": 1, "disagree": 1, "too_close_to_tell": 1}, "mean_difference": -0.0137, "mean_absolute_difference_as_percent_of_the_mean_size": 12.1, "mean_absolute_difference_in_changes_between_members_as_percent_of_their_mean_size": 102.6}, "LDA against r²SCAN+rVV10": {"on_each_member's_sign": {"agree": 3, "disagree": 0}, "on_each_pair's_order": {"agree": 3, "disagree": 0}, "mean_difference": -0.0513, "mean_absolute_difference_as_percent_of_the_mean_size": 5.9, "mean_absolute_difference_in_changes_between_members_as_percent_of_their_mean_size": 20.0}, "one-shot HSE06 against r²SCAN+rVV10": {"on_each_member's_sign": {"agree": 3, "disagree": 0}, "on_each_pair's_order": {"agree": 1, "disagree": 2}, "mean_difference": -0.073, "mean_absolute_difference_as_percent_of_the_mean_size": 16.5, "mean_absolute_difference_in_changes_between_members_as_percent_of_their_mean_size": 155.9}}}, {"quantity": "the segregation energy from the second to the top layer, in eV for each atom of the first-named dopant", "methods_and_checks": ["Single points, in VASP unless another code is named, on r²SCAN+rVV10 structures that the learned potential PET-MAD searched, at 0 K with static nuclei. One-shot HSE06 is HSE06's energy and levels on r²SCAN+rVV10's orbitals, without self-consistency. Each member is in the lowest form that was found to keep its phase and its dopants' depth, and their sites in those needn't be alike. r²SCAN+rVV10's segregation energies, against 4 estimated from annealed surfaces (Y in ZrO2 and Al2O3, Ca in MgO and Mg in Al2O3): 143% off on average (our mark is 50%), and 3 are too large in size; 4 of 4 have the right sign. This missed our marks. Their trends across dopants, and the solution energies, are unchecked. A search with twice the effort, from another seed, found a lower form, by over 0.05 eV a cell, in 3 of 35 of the dopants' depths that keep their phase. The largest gain was 1.05 eV a cell, or 70% of their mean solution energy."], "members": [{"member": "monoclinic (P2₁/c), (-111)", "note": "Its record lists doubts. With the dopants in the second layer, the O vacancy has ended at or partly at the top face, so the values there include its own segregation.", "r²SCAN+rVV10": -1.194, "r²SCAN": -1.176, "PBEsol": -1.121, "LDA": -1.07, "one-shot HSE06": -1.159}, {"member": "monoclinic (P2₁/c), (001)", "note": "Its record lists doubts.", "r²SCAN+rVV10": -1.29, "r²SCAN": -1.111, "PBEsol": -1.083, "LDA": -1.433, "one-shot HSE06": -0.911}, {"member": "polar orthorhombic (Pca2₁), (100)", "note": "Its record lists doubts. With the dopants in the middle, a lower form only narrowly fails our mark for keeping the phase, so no value here counts from there. With the dopants in the second layer, the O vacancy has ended at or partly at the top face, so the values there include its own segregation. With the dopants in the middle, the bonds of a face's layer change by 0.31 Å, though the film passes our mark, so the values that count from it include that rearrangement.", "r²SCAN+rVV10": -0.851, "r²SCAN": -0.786, "PBEsol": -0.674, "LDA": -0.756, "one-shot HSE06": -0.682}, {"member": "tetragonal (P4₂/nmc), (101)", "note": "Its record lists doubts. With the dopants in the middle, the bonds of a face's layer change by 0.37 Å, though the film passes our mark, so the values that count from it include that rearrangement.", "r²SCAN+rVV10": -0.609, "r²SCAN": -0.547, "PBEsol": -0.524, "LDA": -0.554, "one-shot HSE06": -0.566}], "agreement": {"margin": 0.03, "all methods": {"on_each_member's_sign": {"agree": 4, "disagree": 0}, "on_each_pair's_order": {"agree": 5, "disagree": 1}}, "r²SCAN against r²SCAN+rVV10": {"on_each_member's_sign": {"agree": 4, "disagree": 0}, "on_each_pair's_order": {"agree": 5, "disagree": 1}, "mean_difference": 0.081, "mean_absolute_difference_as_percent_of_the_mean_size": 8.2, "mean_absolute_difference_in_changes_between_members_as_percent_of_their_mean_size": 20.4}, "PBEsol against r²SCAN+rVV10": {"on_each_member's_sign": {"agree": 4, "disagree": 0}, "on_each_pair's_order": {"agree": 5, "disagree": 1}, "mean_difference": 0.135, "mean_absolute_difference_as_percent_of_the_mean_size": 13.7, "mean_absolute_difference_in_changes_between_members_as_percent_of_their_mean_size": 20.7}, "LDA against r²SCAN+rVV10": {"on_each_member's_sign": {"agree": 4, "disagree": 0}, "on_each_pair's_order": {"agree": 6, "disagree": 0}, "mean_difference": 0.0327, "mean_absolute_difference_as_percent_of_the_mean_size": 10.6, "mean_absolute_difference_in_changes_between_members_as_percent_of_their_mean_size": 35.2}, "one-shot HSE06 against r²SCAN+rVV10": {"on_each_member's_sign": {"agree": 4, "disagree": 0}, "on_each_pair's_order": {"agree": 5, "disagree": 1}, "mean_difference": 0.156, "mean_absolute_difference_as_percent_of_the_mean_size": 15.9, "mean_absolute_difference_in_changes_between_members_as_percent_of_their_mean_size": 48.5}}}, {"quantity": "the solution energy in the middle, against the dopants' and the host's own compounds, in eV for each atom of the first-named dopant", "methods_and_checks": ["Single points, in VASP unless another code is named, on r²SCAN+rVV10 structures that the learned potential PET-MAD searched, at 0 K with static nuclei. One-shot HSE06 is HSE06's energy and levels on r²SCAN+rVV10's orbitals, without self-consistency. Each member is in the lowest form that was found to keep its phase and its dopants' depth, and their sites in those needn't be alike. r²SCAN+rVV10's segregation energies, against 4 estimated from annealed surfaces (Y in ZrO2 and Al2O3, Ca in MgO and Mg in Al2O3): 143% off on average (our mark is 50%), and 3 are too large in size; 4 of 4 have the right sign. This missed our marks. Their trends across dopants, and the solution energies, are unchecked. A search with twice the effort, from another seed, found a lower form, by over 0.05 eV a cell, in 3 of 35 of the dopants' depths that keep their phase. The largest gain was 1.05 eV a cell, or 70% of their mean solution energy."], "members": [{"member": "monoclinic (P2₁/c), (-111)", "note": "Its record lists doubts. With the dopants in the second layer, the O vacancy has ended at or partly at the top face, so the values there include its own segregation.", "r²SCAN+rVV10": 1.583, "r²SCAN": 1.477, "PBEsol": 1.414, "LDA": 1.529, "one-shot HSE06": 1.389}, {"member": "monoclinic (P2₁/c), (001)", "note": "Its record lists doubts.", "r²SCAN+rVV10": 1.1, "r²SCAN": 1.114, "PBEsol": 1.033, "LDA": 1.018, "one-shot HSE06": 1.141}, {"member": "polar orthorhombic (Pca2₁), (001), with 2 × (OH⁻ added on the polarisation's positive face and H⁺ added on its negative one)", "note": "Its record lists doubts. With the dopants in the middle, the bonds of a face's layer change by 0.43 Å, though the film passes our mark, so the values that count from it include that rearrangement. Its top is the polarisation's negative face.", "r²SCAN+rVV10": 0.026, "r²SCAN": -0.115, "PBEsol": -0.161, "LDA": -0.042, "one-shot HSE06": -0.244}, {"member": "polar orthorhombic (Pca2₁), (100)", "note": "Its record lists doubts. With the dopants in the middle, a lower form only narrowly fails our mark for keeping the phase, so no value here counts from there. With the dopants in the second layer, the O vacancy has ended at or partly at the top face, so the values there include its own segregation. With the dopants in the middle, the bonds of a face's layer change by 0.31 Å, though the film passes our mark, so the values that count from it include that rearrangement."}, {"member": "tetragonal (P4₂/nmc), (101)", "note": "Its record lists doubts. With the dopants in the middle, the bonds of a face's layer change by 0.37 Å, though the film passes our mark, so the values that count from it include that rearrangement.", "r²SCAN+rVV10": -0.012, "r²SCAN": -0.16, "PBEsol": -0.103, "LDA": 0.045, "one-shot HSE06": -0.243}], "agreement": {"margin": 0.03, "all methods": {"on_each_member's_sign": {"agree": 2, "disagree": 1, "too_close_to_tell": 1}, "on_each_pair's_order": {"agree": 5, "disagree": 1}}, "r²SCAN against r²SCAN+rVV10": {"on_each_member's_sign": {"agree": 2, "disagree": 0, "too_close_to_tell": 2}, "on_each_pair's_order": {"agree": 6, "disagree": 0}, "mean_difference": -0.0952, "mean_absolute_difference_as_percent_of_the_mean_size": 15.0, "mean_absolute_difference_in_changes_between_members_as_percent_of_their_mean_size": 8.9}, "PBEsol against r²SCAN+rVV10": {"on_each_member's_sign": {"agree": 2, "disagree": 0, "too_close_to_tell": 2}, "on_each_pair's_order": {"agree": 5, "disagree": 1}, "mean_difference": -0.129, "mean_absolute_difference_as_percent_of_the_mean_size": 18.9, "mean_absolute_difference_in_changes_between_members_as_percent_of_their_mean_size": 7.5}, "LDA against r²SCAN+rVV10": {"on_each_member's_sign": {"agree": 2, "disagree": 0, "too_close_to_tell": 2}, "on_each_pair's_order": {"agree": 5, "disagree": 1}, "mean_difference": -0.0368, "mean_absolute_difference_as_percent_of_the_mean_size": 9.6, "mean_absolute_difference_in_changes_between_members_as_percent_of_their_mean_size": 7.4}, "one-shot HSE06 against r²SCAN+rVV10": {"on_each_member's_sign": {"agree": 2, "disagree": 0, "too_close_to_tell": 2}, "on_each_pair's_order": {"agree": 5, "disagree": 0, "too_close_to_tell": 1}, "mean_difference": -0.164, "mean_absolute_difference_as_percent_of_the_mean_size": 27.0, "mean_absolute_difference_in_changes_between_members_as_percent_of_their_mean_size": 16.6}}}, {"quantity": "the solution energy in the top layer, against the dopants' and the host's own compounds, in eV for each atom of the first-named dopant", "methods_and_checks": ["Single points, in VASP unless another code is named, on r²SCAN+rVV10 structures that the learned potential PET-MAD searched, at 0 K with static nuclei. One-shot HSE06 is HSE06's energy and levels on r²SCAN+rVV10's orbitals, without self-consistency. Each member is in the lowest form that was found to keep its phase and its dopants' depth, and their sites in those needn't be alike. r²SCAN+rVV10's segregation energies, against 4 estimated from annealed surfaces (Y in ZrO2 and Al2O3, Ca in MgO and Mg in Al2O3): 143% off on average (our mark is 50%), and 3 are too large in size; 4 of 4 have the right sign. This missed our marks. Their trends across dopants, and the solution energies, are unchecked. A search with twice the effort, from another seed, found a lower form, by over 0.05 eV a cell, in 3 of 35 of the dopants' depths that keep their phase. The largest gain was 1.05 eV a cell, or 70% of their mean solution energy."], "members": [{"member": "monoclinic (P2₁/c), (-111)", "note": "Its record lists doubts. With the dopants in the second layer, the O vacancy has ended at or partly at the top face, so the values there include its own segregation.", "r²SCAN+rVV10": -0.612, "r²SCAN": -0.612, "PBEsol": -0.607, "LDA": -0.615, "one-shot HSE06": -0.667}, {"member": "monoclinic (P2₁/c), (001)", "note": "Its record lists doubts.", "r²SCAN+rVV10": -0.921, "r²SCAN": -0.826, "PBEsol": -0.959, "LDA": -1.209, "one-shot HSE06": -0.818}, {"member": "polar orthorhombic (Pca2₁), (001), with 2 × (OH⁻ added on the polarisation's positive face and H⁺ added on its negative one)", "note": "Its record lists doubts. With the dopants in the middle, the bonds of a face's layer change by 0.43 Å, though the film passes our mark, so the values that count from it include that rearrangement. Its top is the polarisation's negative face.", "r²SCAN+rVV10": -0.969, "r²SCAN": -0.972, "PBEsol": -1.02, "LDA": -1.068, "one-shot HSE06": -1.048}, {"member": "polar orthorhombic (Pca2₁), (100)", "note": "Its record lists doubts. With the dopants in the middle, a lower form only narrowly fails our mark for keeping the phase, so no value here counts from there. With the dopants in the second layer, the O vacancy has ended at or partly at the top face, so the values there include its own segregation. With the dopants in the middle, the bonds of a face's layer change by 0.31 Å, though the film passes our mark, so the values that count from it include that rearrangement.", "r²SCAN+rVV10": -0.182, "r²SCAN": -0.118, "PBEsol": -0.276, "LDA": -0.469, "one-shot HSE06": -0.162}, {"member": "tetragonal (P4₂/nmc), (101)", "note": "Its record lists doubts. With the dopants in the middle, the bonds of a face's layer change by 0.37 Å, though the film passes our mark, so the values that count from it include that rearrangement.", "r²SCAN+rVV10": -1.481, "r²SCAN": -1.55, "PBEsol": -1.449, "LDA": -1.388, "one-shot HSE06": -1.674}], "agreement": {"margin": 0.03, "all methods": {"on_each_member's_sign": {"agree": 5, "disagree": 0}, "on_each_pair's_order": {"agree": 9, "disagree": 1}}, "r²SCAN against r²SCAN+rVV10": {"on_each_member's_sign": {"agree": 5, "disagree": 0}, "on_each_pair's_order": {"agree": 10, "disagree": 0}, "mean_difference": 0.0174, "mean_absolute_difference_as_percent_of_the_mean_size": 5.5, "mean_absolute_difference_in_changes_between_members_as_percent_of_their_mean_size": 13.4}, "PBEsol against r²SCAN+rVV10": {"on_each_member's_sign": {"agree": 5, "disagree": 0}, "on_each_pair's_order": {"agree": 10, "disagree": 0}, "mean_difference": -0.0292, "mean_absolute_difference_as_percent_of_the_mean_size": 5.3, "mean_absolute_difference_in_changes_between_members_as_percent_of_their_mean_size": 10.4}, "LDA against r²SCAN+rVV10": {"on_each_member's_sign": {"agree": 5, "disagree": 0}, "on_each_pair's_order": {"agree": 9, "disagree": 1}, "mean_difference": -0.117, "mean_absolute_difference_as_percent_of_the_mean_size": 18.5, "mean_absolute_difference_in_changes_between_members_as_percent_of_their_mean_size": 35.4}, "one-shot HSE06 against r²SCAN+rVV10": {"on_each_member's_sign": {"agree": 5, "disagree": 0}, "on_each_pair's_order": {"agree": 10, "disagree": 0}, "mean_difference": -0.0408, "mean_absolute_difference_as_percent_of_the_mean_size": 10.8, "mean_absolute_difference_in_changes_between_members_as_percent_of_their_mean_size": 23.4}}}, {"quantity": "the change in the top's vacuum level over the bottom's, with the dopants in the top layer, in eV", "methods_and_checks": [{"for": ["monoclinic (P2₁/c), (-111)", "monoclinic (P2₁/c), (001)", "polar orthorhombic (Pca2₁), (100)", "tetragonal (P4₂/nmc), (101)"], "about": "Single points, in VASP unless another code is named, on r²SCAN+rVV10 structures that the learned potential PET-MAD searched, at 0 K with static nuclei. One-shot HSE06 is HSE06's energy and levels on r²SCAN+rVV10's orbitals, without self-consistency. Each member is in the lowest form that was found to keep its phase and its dopants' depth, and their sites in those needn't be alike. It hasn't been checked against measurements. A search with twice the effort, from another seed, found a lower form, by over 0.05 eV a cell, in 3 of 35 of the dopants' depths that keep their phase. The largest gain was 1.05 eV a cell, or 70% of their mean solution energy. A doped film often has several nearly tied forms, and which is lowest can change the vacuum's step by 1 eV, or as much as its whole size."}, {"for": ["polar orthorhombic (Pca2₁), (001), with 2 × (OH⁻ added on the polarisation's positive face and H⁺ added on its negative one)"], "about": "Single points, in VASP unless another code is named, on r²SCAN+rVV10 structures that the learned potential PET-MAD searched, at 0 K with static nuclei. One-shot HSE06 is HSE06's energy and levels on r²SCAN+rVV10's orbitals, without self-consistency. Each member is in the lowest form that was found to keep its phase and its dopants' depth, and their sites in those needn't be alike. It hasn't been checked against measurements. A search with twice the effort, from another seed, found a lower form, by over 0.05 eV a cell, in 3 of 35 of the dopants' depths that keep their phase. The largest gain was 1.05 eV a cell, or 70% of their mean solution energy. With hydrogen on the faces, the levels depend on which of several nearly tied arrangements is lowest. In 33 of our first 94 watered films with several forms, those within 0.1 eV of each other differed by over 0.5 eV in the vacuum's step, and by up to 1.9 eV, or 30% of an ionisation energy. A doped film often has several nearly tied forms, and which is lowest can change the vacuum's step by 1 eV, or as much as its whole size."}], "members": [{"member": "monoclinic (P2₁/c), (-111)", "note": "Its record lists doubts. With the dopants in the second layer, the O vacancy has ended at or partly at the top face, so the values there include its own segregation.", "r²SCAN+rVV10": -0.84, "r²SCAN": -0.84, "PBEsol": -0.81, "LDA": -0.82}, {"member": "monoclinic (P2₁/c), (001)", "note": "Its record lists doubts. "}, {"member": "polar orthorhombic (Pca2₁), (001), with 2 × (OH⁻ added on the polarisation's positive face and H⁺ added on its negative one)", "note": "Its record lists doubts. With the dopants in the middle, the bonds of a face's layer change by 0.43 Å, though the film passes our mark, so the values that count from it include that rearrangement. Its top is the polarisation's negative face.", "r²SCAN+rVV10": 0.82, "r²SCAN": 0.82, "PBEsol": 0.79, "LDA": 0.81}, {"member": "polar orthorhombic (Pca2₁), (100)", "note": "Its record lists doubts. With the dopants in the middle, a lower form only narrowly fails our mark for keeping the phase, so no value here counts from there. With the dopants in the second layer, the O vacancy has ended at or partly at the top face, so the values there include its own segregation. With the dopants in the middle, the bonds of a face's layer change by 0.31 Å, though the film passes our mark, so the values that count from it include that rearrangement.", "r²SCAN+rVV10": -0.68, "r²SCAN": -0.68, "PBEsol": -0.67, "LDA": -0.67}, {"member": "tetragonal (P4₂/nmc), (101)", "note": "Its record lists doubts. With the dopants in the middle, the bonds of a face's layer change by 0.37 Å, though the film passes our mark, so the values that count from it include that rearrangement.", "r²SCAN+rVV10": -0.48, "r²SCAN": -0.48, "PBEsol": -0.49, "LDA": -0.49}]}]}